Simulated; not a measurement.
{"material": "amorphous Ti₀.₇Y₀.₃O₁.₈₅ on AlGaAs₂", "family": "amorphous insulators on silicon, germanium and other cubic channels", "design": {"channel": "AlGaAs2", "host": "Ti", "guest": "Y", "share": 0.3, "nitrogen": 0}, "what": "one periodic stack of amorphous Ti₀.₇Y₀.₃O₁.₈₅ and AlGaAs₂(001), with two interfaces", "formula": "Al24Ga24Ti32Y14As40O97", "method": "A stack is periodic, with two abrupt interfaces on AlGaAs₂(001), and has no native oxide, interlayer, hydrogen or fixed charge. Both of the channel's faces end in Al and Ga. The insulator has just enough extra anions to take the electrons of the faces' cut bonds. The channel is an unstrained, ordered cell of eight atoms, and not a random alloy. The insulator was melted and quenched between the faces by the learned potential PET-MAD, with every mass set to 25 u, under restraints that keep the channel whole, its back bonds free of anions, the anions apart and the film unpolarised. Then r²SCAN relaxed it for up to about eight steps at one k-point, with the channel's inner planes held, and lined up the two sides by the potentials at their atoms. The insulator's edges are medians over 6 cells of the glass alone, which PET-MAD quenched and r²SCAN relaxed. They are from PBE0 with 1/ε∞ of exact exchange, in one snapshot of PET-MAD's zero-point and 300 K vibrations. The channel's edges are HSE06's at r²SCAN's lattice, with the valence edge raised as spin–orbit coupling raises r²SCAN's. The code is our DFT code, but for the channel's lattice and spin–orbit shift and the glass's ε∞, which are VASP's.", "check_against_measurements": {"summary": "This method failed its check, against internal photoemission from one group on 12 channels and photoemission from seven groups on silicon. Between channels, a change in the insulator's conduction edge over the channel's valence edge was 0.68 eV off (root mean square), where 0.5 was allowed and predicting no change gives 0.70. A change of insulator was 0.69 eV off for electrons, against 0.64, and 0.87 for holes, against 0.92. Without silica, both were about twice as far off as predicting no change. Against internal photoemission, the conduction edges of insulators other than silica lay 0.5 eV too low on silicon, on average, and 0.5 eV too high on germanium. Barriers for holes were 0.7 eV too high on average, and Al₂O₃'s and HfO₂'s on silicon 0.9 to 2.3 eV too high. Nine of the alloy channels weren't compared, SiGe among them. The channel's gap, which the barrier for electrons subtracts, is unchecked, as are the density, the permittivity and the bonds.", "properties": {}}, "caveats": ["The potential feels no long-range field, and it sets where the ions near the interface end up, and so the interface's dipole. Melting eight pairs again in r²SCAN moved their mean barriers by up to 0.7 eV, and the standard errors leave that out.", "A stack has a gap if r²SCAN gives it over 0.3 eV at its one k-point. The others are averaged in, and the mean is unsound if they are the majority.", "By our own rule, a cell is partly crystallised if its cations' strongest Bragg peak is over half a perfect crystal's. Glassy ones have 0.15 to 0.4 of it, and some lie between.", "The hybrid's gaps of these glasses can miss those of real films by about 2 eV either way. Silica's is 9.9 eV against a measured 8.9 (Afanas'ev and Stesmans, 2000)."], "this_stack": {"electron_barrier_ev": 0.231, "hole_barrier_ev": 2.94, "r2scan_gap_at_one_k_point_ev": 0.988}, "mean_of_all_stacks": {"electron_barrier_ev": 0.202, "hole_barrier_ev": 2.969, "percent_with_a_gap": 100.0}, "partly_crystallised": false, "strongest_bragg_peak_of_the_cations": 0.217, "mean_atom_of_the_channel_faces": {"bonds_to_insulator_anions": 2.062, "bonds_to_insulator_cations": 0.188, "bonds_along_the_face": 0.0, "share_with_under_four_bonds": 0.0}, "largest_force_left_ev_angstrom": 0.139, "quench_ps": 14.1, "structure_from_learned_potential": {"lattice_angstrom": [[11.347, 0.0, 0.0], [0.0, 11.347, 0.0], [0.0, 0.0, 30.882]], "sites_fractional": [["Al", 0.9769, 0.9783, 0.4668], ["Ga", 0.2675, 0.273, 0.4408], ["Al", 0.066, 0.5109, 0.4882], ["Ga", 0.2133, 0.7392, 0.4627], ["Al", 0.5423, 0.0309, 0.4607], ["Ga", 0.744, 0.2452, 0.4474], ["Al", 0.4939, 0.4723, 0.4635], ["Ga", 0.7711, 0.768, 0.4591], ["As", 0.115, 0.3997, 0.4148], ["As", 0.3883, 0.1197, 0.4118], ["As", 0.1202, 0.8834, 0.4159], ["As", 0.3751, 0.6265, 0.421], ["As", 0.6224, 0.3822, 0.4089], ["As", 0.8859, 0.1193, 0.4132], ["As", 0.6312, 0.8811, 0.4143], ["As", 0.8827, 0.6164, 0.4189], ["Al", 0.0037, 0.2563, 0.3687], ["Ga", 0.2505, 0.998, 0.3683], ["Al", 0.9952, 0.7471, 0.3707], ["Ga", 0.2538, 0.5091, 0.3689], ["Al", 0.502, 0.2514, 0.3652], ["Ga", 0.7547, 0.0011, 0.3666], ["Al", 0.4991, 0.7499, 0.3709], ["Ga", 0.7578, 0.5124, 0.3684], ["As", 0.1246, 0.125, 0.3215], ["As", 0.3754, 0.375, 0.3215], ["As", 0.1246, 0.625, 0.3215], ["As", 0.3754, 0.875, 0.3215], ["As", 0.6246, 0.125, 0.3215], ["As", 0.8754, 0.375, 0.3215], ["As", 0.6246, 0.625, 0.3215], ["As", 0.8754, 0.875, 0.3215], ["Al", 0.0, 0.0, 0.2756], ["Ga", 0.25, 0.25, 0.2756], ["Al", 0.0, 0.5, 0.2756], ["Ga", 0.25, 0.75, 0.2756], ["Al", 0.5, 0.0, 0.2756], ["Ga", 0.75, 0.25, 0.2756], ["Al", 0.5, 0.5, 0.2756], ["Ga", 0.75, 0.75, 0.2756], ["As", 0.1246, 0.375, 0.2296], ["As", 0.3754, 0.125, 0.2296], ["As", 0.1246, 0.875, 0.2296], ["As", 0.3754, 0.625, 0.2296], ["As", 0.6246, 0.375, 0.2296], ["As", 0.8754, 0.125, 0.2296], ["As", 0.6246, 0.875, 0.2296], ["As", 0.8754, 0.625, 0.2296], ["Al", 0.0, 0.25, 0.1837], ["Ga", 0.25, 0.0, 0.1837], ["Al", 0.0, 0.75, 0.1837], ["Ga", 0.25, 0.5, 0.1837], ["Al", 0.5, 0.25, 0.1837], ["Ga", 0.75, 0.0, 0.1837], ["Al", 0.5, 0.75, 0.1837], ["Ga", 0.75, 0.5, 0.1837], ["As", 0.1246, 0.125, 0.1378], ["As", 0.3754, 0.375, 0.1378], ["As", 0.1246, 0.625, 0.1378], ["As", 0.3754, 0.875, 0.1378], ["As", 0.6246, 0.125, 0.1378], ["As", 0.8754, 0.375, 0.1378], ["As", 0.6246, 0.625, 0.1378], ["As", 0.8754, 0.875, 0.1378], ["Al", 0.0006, 0.9973, 0.09], ["Ga", 0.2544, 0.2505, 0.0911], ["Al", 0.994, 0.5027, 0.0907], ["Ga", 0.2502, 0.7497, 0.0901], ["Al", 0.497, 0.0028, 0.0912], ["Ga", 0.7517, 0.2539, 0.0907], ["Al", 0.496, 0.5006, 0.0894], ["Ga", 0.7508, 0.7499, 0.0915], ["As", 0.1234, 0.3746, 0.0476], ["As", 0.3909, 0.1392, 0.0434], ["As", 0.1235, 0.8691, 0.0413], ["As", 0.3724, 0.6286, 0.0416], ["As", 0.6262, 0.3777, 0.044], ["As", 0.8837, 0.1323, 0.0436], ["As", 0.6143, 0.8674, 0.0464], ["As", 0.8729, 0.6307, 0.0434], ["Al", 0.0369, 0.2369, 0.9963], ["Ga", 0.2422, 0.0235, 0.0073], ["Al", 0.028, 0.7143, 0.9934], ["Ga", 0.2361, 0.503, 0.9992], ["Al", 0.5471, 0.2367, 0.9907], ["Ga", 0.7359, 0.0085, 0.0101], ["Al", 0.5096, 0.7376, 0.9921], ["Ga", 0.7169, 0.5335, 0.998], ["Ti", 0.9575, 0.997, 0.8455], ["O", 0.0486, 0.6171, 0.673], ["O", 0.2633, 0.7808, 0.6159], ["O", 0.5513, 0.2702, 0.5554], ["O", 0.2773, 0.7721, 0.5167], ["O", 0.8855, 0.2857, 0.7549], ["O", 0.9132, 0.8234, 0.8532], ["O", 0.7292, 0.7215, 0.5178], ["Ti", 0.688, 0.017, 0.6224], ["O", 0.5183, 0.9632, 0.7399], ["O", 0.432, 0.1254, 0.8021], ["Y", 0.0101, 0.3374, 0.8138], ["O", 0.8646, 0.9804, 0.7871], ["Ti", 0.3681, 0.6874, 0.7186], ["O", 0.1058, 0.5868, 0.9767], ["O", 0.2122, 0.794, 0.9124], ["O", 0.5511, 0.0556, 0.892], ["Ti", 0.0705, 0.5172, 0.6273], ["Ti", 0.5895, 0.8358, 0.7162], ["Ti", 0.1011, 0.2582, 0.63], ["Y", 0.2787, 0.6299, 0.5687], ["O", 0.6318, 0.1104, 0.9775], ["O", 0.4293, 0.0517, 0.6677], ["O", 0.0194, 0.0566, 0.5137], ["Ti", 0.4486, 0.1078, 0.7217], ["Ti", 0.5729, 0.435, 0.5655], ["O", 0.6113, 0.5844, 0.5967], ["O", 0.9958, 0.885, 0.5776], ["O", 0.0447, 0.1561, 0.6753], ["O", 0.5749, 0.4956, 0.5112], ["O", 0.0762, 0.6417, 0.5866], ["Ti", 0.6883, 0.1898, 0.5387], ["Ti", 0.3422, 0.9035, 0.6426], ["Ti", 0.8975, 0.8593, 0.7435], ["Y", 0.7499, 0.1611, 0.7884], ["Y", 0.5404, 0.6827, 0.8923], ["O", 0.343, 0.5641, 0.8886], ["O", 0.4528, 0.269, 0.6975], ["O", 0.6689, 0.8449, 0.5999], ["Y", 0.0707, 0.7968, 0.6398], ["O", 0.9925, 0.5301, 0.7998], ["O", 0.2545, 0.2609, 0.6424], ["O", 0.0848, 0.1248, 0.589], ["Ti", 0.7314, 0.885, 0.8198], ["Y", 0.9359, 0.7206, 0.5401], ["O", 0.2149, 0.7527, 0.7267], ["Ti", 0.7729, 0.7804, 0.6469], ["Y", 0.4627, 0.9007, 0.809], ["Ti", 0.0169, 0.2813, 0.7218], ["O", 0.9798, 0.7473, 0.7706], ["O", 0.8992, 0.8279, 0.6831], ["O", 0.2598, 0.0044, 0.5185], ["O", 0.1855, 0.2427, 0.4926], ["Ti", 0.1758, 0.1247, 0.5322], ["O", 0.3104, 0.0228, 0.8696], ["Ti", 0.597, 0.5387, 0.6575], ["Ti", 0.8771, 0.3617, 0.5494], ["O", 0.9384, 0.4912, 0.5201], ["Ti", 0.9777, 0.6527, 0.838], ["O", 0.6703, 0.6861, 0.677], ["O", 0.144, 0.1364, 0.9821], ["O", 0.0195, 0.3672, 0.5899], ["O", 0.6337, 0.1833, 0.7302], ["O", 0.0144, 0.0634, 0.8984], ["O", 0.7323, 0.8246, 0.7542], ["O", 0.4831, 0.9462, 0.5013], ["Ti", 0.8392, 0.8271, 0.9139], ["Y", 0.2156, 0.1542, 0.9131], ["O", 0.0935, 0.5987, 0.8783], ["O", 0.1084, 0.3837, 0.7507], ["O", 0.8513, 0.1801, 0.5617], ["O", 0.3941, 0.9794, 0.5913], ["O", 0.4786, 0.7378, 0.7557], ["Y", 0.3375, 0.4201, 0.6768], ["O", 0.4358, 0.8107, 0.679], ["Ti", 0.2417, 0.6767, 0.8717], ["O", 0.5406, 0.3189, 0.9424], ["O", 0.6469, 0.0556, 0.5652], ["O", 0.4703, 0.7508, 0.5562], ["Y", 0.9688, 0.5132, 0.9256], ["O", 0.0474, 0.3768, 0.6693], ["Ti", 0.6244, 0.7251, 0.5638], ["O", 0.4564, 0.8035, 0.944], ["O", 0.7909, 0.3008, 0.5005], ["O", 0.1898, 0.4775, 0.5225], ["Y", 0.703, 0.3797, 0.8986], ["Ti", 0.6938, 0.0574, 0.9199], ["Ti", 0.6137, 0.2815, 0.6843], ["O", 0.6777, 0.4298, 0.6905], ["O", 0.3952, 0.4611, 0.5605], ["O", 0.5962, 0.6222, 0.9736], ["O", 0.2863, 0.9217, 0.7817], ["O", 0.6323, 0.1695, 0.6401], ["O", 0.9051, 0.1617, 0.8367], ["Ti", 0.3371, 0.8914, 0.9108], ["Y", 0.4328, 0.1827, 0.6115], ["O", 0.6309, 0.2502, 0.8409], ["Y", 0.104, 0.582, 0.7432], ["O", 0.3043, 0.0019, 0.9522], ["O", 0.2924, 0.5409, 0.7295], ["O", 0.867, 0.5962, 0.8705], ["O", 0.8493, 0.6994, 0.6071], ["Ti", 0.4962, 0.1721, 0.8534], ["O", 0.7419, 0.3973, 0.5747], ["O", 0.9054, 0.3649, 0.8747], ["O", 0.9454, 0.7419, 0.9469], ["O", 0.386, 0.7869, 0.861], ["O", 0.1382, 0.2324, 0.8524], ["O", 0.6704, 0.9216, 0.6741], ["O", 0.0141, 0.295, 0.9436], ["O", 0.3826, 0.272, 0.8808], ["O", 0.086, 0.1592, 0.756], ["O", 0.5523, 0.4892, 0.8871], ["O", 0.781, 0.9733, 0.8751], ["Ti", 0.1402, 0.0571, 0.7092], ["O", 0.0914, 0.9615, 0.8187], ["O", 0.6384, 0.0063, 0.8096], ["O", 0.7808, 0.9494, 0.955], ["O", 0.0807, 0.6641, 0.4868], ["O", 0.0593, 0.9334, 0.7327], ["O", 0.3815, 0.3664, 0.4755], ["O", 0.1969, 0.9593, 0.6625], ["O", 0.891, 0.8617, 0.4852], ["Ti", 0.4179, 0.4111, 0.912], ["O", 0.2268, 0.5044, 0.6256], ["Ti", 0.3008, 0.3638, 0.5291], ["O", 0.714, 0.7491, 0.9115], ["O", 0.6157, 0.7863, 0.8339], ["Ti", 0.3779, 0.8938, 0.5375], ["Ti", 0.9353, 0.213, 0.8975], ["Y", 0.2306, 0.1063, 0.8064], ["O", 0.5193, 0.3919, 0.6316], ["O", 0.782, 0.1949, 0.9163], ["O", 0.1757, 0.7081, 0.8133], ["O", 0.6423, 0.1373, 0.4806], ["O", 0.3109, 0.414, 0.9555], ["O", 0.7937, 0.4682, 0.9512], ["Ti", 0.1567, 0.8388, 0.7774], ["O", 0.8415, 0.0132, 0.6198], ["Ti", 0.9524, 0.0431, 0.573], ["O", 0.2948, 0.2241, 0.5614], ["O", 0.2887, 0.1068, 0.7316], ["O", 0.4553, 0.5799, 0.6777]]}, "structure_after_r2scan": {"lattice_angstrom": [[11.347, 0.0, 0.0], [0.0, 11.347, 0.0], [0.0, 0.0, 30.882]], "sites_fractional": [["Al", 0.9727, 0.9701, 0.4657], ["Ga", 0.2657, 0.2659, 0.4419], ["Al", 0.07, 0.4996, 0.4853], ["Ga", 0.211, 0.7314, 0.4604], ["Al", 0.5306, 0.0161, 0.458], ["Ga", 0.7435, 0.2342, 0.4525], ["Al", 0.4904, 0.467, 0.4644], ["Ga", 0.7668, 0.7617, 0.458], ["As", 0.1175, 0.3926, 0.4142], ["As", 0.3841, 0.116, 0.4113], ["As", 0.1182, 0.8784, 0.4154], ["As", 0.3741, 0.6212, 0.421], ["As", 0.6263, 0.3755, 0.4128], ["As", 0.8825, 0.1154, 0.4142], ["As", 0.6301, 0.8743, 0.4128], ["As", 0.8803, 0.6131, 0.4183], ["Al", 0.0008, 0.2526, 0.3686], ["Ga", 0.2473, 0.9954, 0.3675], ["Al", 0.9925, 0.7445, 0.3699], ["Ga", 0.2534, 0.5065, 0.368], ["Al", 0.5023, 0.2502, 0.3663], ["Ga", 0.7521, 0.9992, 0.3661], ["Al", 0.4969, 0.7462, 0.3698], ["Ga", 0.7554, 0.508, 0.3683], ["As", 0.1246, 0.125, 0.3215], ["As", 0.3754, 0.375, 0.3215], ["As", 0.1246, 0.625, 0.3215], ["As", 0.3754, 0.875, 0.3215], ["As", 0.6246, 0.125, 0.3215], ["As", 0.8754, 0.375, 0.3215], ["As", 0.6246, 0.625, 0.3215], ["As", 0.8754, 0.875, 0.3215], ["Al", 0.0, 0.0, 0.2756], ["Ga", 0.25, 0.25, 0.2756], ["Al", 0.0, 0.5, 0.2756], ["Ga", 0.25, 0.75, 0.2756], ["Al", 0.5, 0.0, 0.2756], ["Ga", 0.75, 0.25, 0.2756], ["Al", 0.5, 0.5, 0.2756], ["Ga", 0.75, 0.75, 0.2756], ["As", 0.1246, 0.375, 0.2296], ["As", 0.3754, 0.125, 0.2296], ["As", 0.1246, 0.875, 0.2296], ["As", 0.3754, 0.625, 0.2296], ["As", 0.6246, 0.375, 0.2296], ["As", 0.8754, 0.125, 0.2296], ["As", 0.6246, 0.875, 0.2296], ["As", 0.8754, 0.625, 0.2296], ["Al", 0.0, 0.25, 0.1837], ["Ga", 0.25, 0.0, 0.1837], ["Al", 0.0, 0.75, 0.1837], ["Ga", 0.25, 0.5, 0.1837], ["Al", 0.5, 0.25, 0.1837], ["Ga", 0.75, 0.0, 0.1837], ["Al", 0.5, 0.75, 0.1837], ["Ga", 0.75, 0.5, 0.1837], ["As", 0.1246, 0.125, 0.1378], ["As", 0.3754, 0.375, 0.1378], ["As", 0.1246, 0.625, 0.1378], ["As", 0.3754, 0.875, 0.1378], ["As", 0.6246, 0.125, 0.1378], ["As", 0.8754, 0.375, 0.1378], ["As", 0.6246, 0.625, 0.1378], ["As", 0.8754, 0.875, 0.1378], ["Al", 0.0012, 0.9967, 0.0899], ["Ga", 0.2536, 0.2505, 0.0919], ["Al", 0.9941, 0.5019, 0.0908], ["Ga", 0.2501, 0.7496, 0.0905], ["Al", 0.4975, 0.0021, 0.0917], ["Ga", 0.752, 0.2534, 0.0911], ["Al", 0.4968, 0.4999, 0.0895], ["Ga", 0.7515, 0.7491, 0.0922], ["As", 0.1218, 0.3717, 0.0479], ["As", 0.3907, 0.14, 0.0445], ["As", 0.1241, 0.8677, 0.0414], ["As", 0.3718, 0.6274, 0.042], ["As", 0.627, 0.3764, 0.0443], ["As", 0.8826, 0.1313, 0.0437], ["As", 0.6141, 0.8649, 0.0477], ["As", 0.872, 0.6291, 0.0439], ["Al", 0.0346, 0.2333, 0.9967], ["Ga", 0.2432, 0.0233, 0.0083], ["Al", 0.0281, 0.7112, 0.9948], ["Ga", 0.2353, 0.5, 0.0004], ["Al", 0.5452, 0.2332, 0.9926], ["Ga", 0.7347, 0.0061, 0.0115], ["Al", 0.5114, 0.7362, 0.9939], ["Ga", 0.7174, 0.531, 0.998], ["Ti", 0.9581, 0.9921, 0.8466], ["O", 0.0481, 0.6008, 0.6718], ["O", 0.2503, 0.7567, 0.6172], ["O", 0.5627, 0.2694, 0.5557], ["O", 0.2711, 0.7606, 0.5155], ["O", 0.8795, 0.2692, 0.7547], ["O", 0.9177, 0.8217, 0.8561], ["O", 0.7236, 0.7139, 0.5167], ["Ti", 0.7055, 0.0122, 0.6171], ["O", 0.5193, 0.9549, 0.7375], ["O", 0.4331, 0.1169, 0.8053], ["Y", 0.0083, 0.3282, 0.8129], ["O", 0.8635, 0.9689, 0.7886], ["Ti", 0.372, 0.6776, 0.7177], ["O", 0.1042, 0.5829, 0.9784], ["O", 0.2224, 0.7996, 0.9184], ["O", 0.5459, 0.0485, 0.8943], ["Ti", 0.0647, 0.4999, 0.6266], ["Ti", 0.601, 0.8282, 0.7141], ["Ti", 0.0904, 0.2377, 0.6288], ["Y", 0.2692, 0.6166, 0.5666], ["O", 0.6303, 0.1073, 0.9788], ["O", 0.4293, 0.0283, 0.6631], ["O", 0.0107, 0.049, 0.5132], ["Ti", 0.4512, 0.0937, 0.7153], ["Ti", 0.5792, 0.4354, 0.5667], ["O", 0.6132, 0.5888, 0.5965], ["O", 0.0148, 0.8605, 0.5694], ["O", 0.0405, 0.1376, 0.6757], ["O", 0.5681, 0.4961, 0.5125], ["O", 0.0671, 0.6182, 0.5844], ["Ti", 0.6672, 0.1557, 0.5387], ["Ti", 0.3279, 0.8837, 0.6413], ["Ti", 0.9036, 0.8491, 0.7456], ["Y", 0.7413, 0.1514, 0.7892], ["Y", 0.5406, 0.6782, 0.8948], ["O", 0.349, 0.5704, 0.8951], ["O", 0.4559, 0.2465, 0.6824], ["O", 0.6718, 0.843, 0.5962], ["Y", 0.0573, 0.777, 0.636], ["O", 0.0185, 0.5222, 0.8038], ["O", 0.2402, 0.2502, 0.6413], ["O", 0.0753, 0.1052, 0.5883], ["Ti", 0.7329, 0.8756, 0.8223], ["Y", 0.9328, 0.7028, 0.5351], ["O", 0.2198, 0.7378, 0.7328], ["Ti", 0.7818, 0.787, 0.6451], ["Y", 0.4672, 0.8887, 0.8068], ["Ti", 0.0084, 0.2672, 0.7201], ["O", 0.9817, 0.7368, 0.7741], ["O", 0.9024, 0.8059, 0.6872], ["O", 0.2516, 0.9959, 0.5126], ["O", 0.18, 0.2345, 0.4931], ["Ti", 0.1701, 0.1133, 0.531], ["O", 0.3053, 0.0263, 0.8716], ["Ti", 0.6085, 0.5367, 0.6577], ["Ti", 0.8764, 0.3682, 0.5476], ["O", 0.9348, 0.4875, 0.5149], ["Ti", 0.9913, 0.649, 0.8401], ["O", 0.6728, 0.6908, 0.6757], ["O", 0.1422, 0.1331, 0.983], ["O", 0.0077, 0.3467, 0.5857], ["O", 0.6198, 0.1831, 0.7308], ["O", 0.0135, 0.0616, 0.8991], ["O", 0.7298, 0.819, 0.7535], ["O", 0.4774, 0.9321, 0.4998], ["Ti", 0.84, 0.8238, 0.9156], ["Y", 0.212, 0.1547, 0.914], ["O", 0.0995, 0.6026, 0.884], ["O", 0.0959, 0.3744, 0.747], ["O", 0.8006, 0.0898, 0.5676], ["O", 0.3601, 0.9639, 0.5892], ["O", 0.4827, 0.7291, 0.7546], ["Y", 0.3474, 0.411, 0.6698], ["O", 0.4265, 0.7953, 0.678], ["Ti", 0.2462, 0.6821, 0.8783], ["O", 0.5403, 0.3158, 0.944], ["O", 0.5858, 0.0516, 0.5747], ["O", 0.4599, 0.7468, 0.5581], ["Y", 0.9703, 0.5064, 0.9264], ["O", 0.0242, 0.3571, 0.6654], ["Ti", 0.6163, 0.7244, 0.5619], ["O", 0.4638, 0.8073, 0.946], ["O", 0.7951, 0.2633, 0.5104], ["O", 0.1874, 0.4647, 0.5222], ["Y", 0.7016, 0.3744, 0.8993], ["Ti", 0.6903, 0.0523, 0.9213], ["Ti", 0.6207, 0.2734, 0.6816], ["O", 0.6848, 0.422, 0.6898], ["O", 0.3916, 0.4497, 0.5626], ["O", 0.5954, 0.62, 0.9741], ["O", 0.2878, 0.9182, 0.7828], ["O", 0.6691, 0.1612, 0.6424], ["O", 0.8998, 0.1548, 0.837], ["Ti", 0.3471, 0.8983, 0.9131], ["Y", 0.4351, 0.1523, 0.6073], ["O", 0.6295, 0.2408, 0.8427], ["Y", 0.107, 0.5702, 0.7415], ["O", 0.3125, 0.0099, 0.9538], ["O", 0.2905, 0.5262, 0.7231], ["O", 0.8767, 0.5908, 0.8699], ["O", 0.8635, 0.7045, 0.6074], ["Ti", 0.4917, 0.1666, 0.856], ["O", 0.7503, 0.4152, 0.5756], ["O", 0.9023, 0.3592, 0.8742], ["O", 0.9456, 0.7403, 0.9486], ["O", 0.3901, 0.7904, 0.8635], ["O", 0.1371, 0.229, 0.8512], ["O", 0.6747, 0.9215, 0.6719], ["O", 0.0124, 0.2907, 0.9436], ["O", 0.3802, 0.2719, 0.8818], ["O", 0.089, 0.1509, 0.7553], ["O", 0.5524, 0.4846, 0.8876], ["O", 0.7769, 0.968, 0.8761], ["Ti", 0.1409, 0.046, 0.7101], ["O", 0.0927, 0.9596, 0.8201], ["O", 0.6376, 0.9941, 0.8101], ["O", 0.7765, 0.9448, 0.9561], ["O", 0.0828, 0.6526, 0.4857], ["O", 0.0595, 0.924, 0.7358], ["O", 0.381, 0.3575, 0.477], ["O", 0.1882, 0.9393, 0.6637], ["O", 0.8878, 0.853, 0.4849], ["Ti", 0.4195, 0.4075, 0.9143], ["O", 0.2204, 0.4885, 0.624], ["Ti", 0.301, 0.352, 0.5302], ["O", 0.7187, 0.7402, 0.9113], ["O", 0.6176, 0.7749, 0.8339], ["Ti", 0.3666, 0.8831, 0.5351], ["Ti", 0.9308, 0.2088, 0.8976], ["Y", 0.234, 0.1015, 0.8074], ["O", 0.5348, 0.3962, 0.6292], ["O", 0.7796, 0.1899, 0.9177], ["O", 0.1781, 0.7155, 0.821], ["O", 0.6324, 0.1191, 0.4808], ["O", 0.3101, 0.4093, 0.9572], ["O", 0.7934, 0.4649, 0.951], ["Ti", 0.1598, 0.832, 0.7806], ["O", 0.8619, 0.9518, 0.6228], ["Ti", 0.9526, 0.0062, 0.5716], ["O", 0.2959, 0.2076, 0.5605], ["O", 0.2942, 0.098, 0.7293], ["O", 0.468, 0.5675, 0.6801]]}, "definitions": "The barrier for holes is the channel's valence edge less the insulator's, and that for electrons is the insulator's conduction edge less the channel's. By our own rule, the glass's valence edge passes over one filled level for every 20 anions, which in oxides usually puts it 0.2 to 0.7 eV under the highest, and with nitrogen can put it further. Its conduction edge passes over up to as many empty levels that are spread over fewer than ten atoms.", "run_times": ["r²SCAN and HSE06 on the channel's crystal in our DFT code (8 atoms): 41 s on 16 vCPUs (AMD EPYC).", "melt, quench and vibrations of the glass with PET-MAD, 6 runs (97 atoms): 1,514 to 4,468 s each on 4 vCPUs (AMD EPYC).", "r²SCAN relaxation of the glass in our DFT code, 6 runs (97 atoms): 209 to 408 s each on 16 vCPUs (AMD EPYC).", "levels of the glass in our DFT code, once with HSE06 and twice with dielectric-dependent PBE0, 6 runs (97 atoms): 216 to 552 s each on 16 vCPUs (AMD EPYC, Intel Xeon).", "melt and quench of the insulator on the channel with PET-MAD, 10 runs (231 atoms): 624 to 1,528 s each on 16 vCPUs (AMD EPYC, Intel Xeon).", "r²SCAN relaxation of the stack in our DFT code, 10 runs (231 atoms): 316 to 683 s each on 16 vCPUs (Intel Xeon)."]}